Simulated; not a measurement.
{"formula": "NbV2C", "space_group": "Cmcm", "property": "phonon-limited electrical resistivity", "method": {"name": "Harmonic phonons and their coupling to the electrons by linear response in r²SCAN, without spin–orbit coupling, and then the Boltzmann equation, whose result our own script scales to the converged plasma energy", "program": "dft", "known_error": "In our tests it gave 0.35 to 1.6 times the measured resistivities of 37 compounds, and typically 0.85 times."}, "notes": ["Nb and V are ordered here on sites with like surroundings, over which a real sample may mix them at random. The resistivity is the ordered model's. Scattering by disorder is left out, and can far outweigh the phonons', so the disordered alloy's may be many times higher.", "The mesh of phonons stands for a supercell 11 Å wide. The electrons' smearing of 0.4 eV, with which the phonons were calculated, can hide a weak charge-density wave. For the sums over the Fermi surface, the phonons and their coupling were interpolated onto a much denser mesh.", "The resistivity that is given without an axis is the inverse of the conductivity's mean over directions, the mean free path is a mean too, and the plasma energy a root mean square.", "In our tests on 20 superconductors, λ in r²SCAN was typically 1.5 times the value inferred from experiment."], "caution": "Some of these results are doubtful; see the notes after them.", "values": {"resistivity_300K_microohm_cm": 16, "resistivity_by_axis_300K_microohm_cm": {"a": 15, "b": 17, "c": 17}, "resistivity_rise_300K_percent_per_K": 0.43, "resistivity_77K_microohm_cm": 1.1, "resistivity_of_8nm_wire_along_best_of_three_axes_300K_microohm_cm": 31, "current_weighted_mean_free_path_300K_nm": 8.8, "drude_lifetime_300K_fs": 19, "electronic_thermal_conductivity_by_wiedemann_franz_300K_W_per_m_K": 45, "plasma_energy_eV": 4.0, "plasma_energy_by_axis_eV": {"a": 4.2, "b": 3.9, "c": 4.0}, "root_mean_square_fermi_speed_1e6_m_per_s": 0.42, "states_of_both_spins_at_fermi_level_per_eV_per_atom": 0.42, "electron_phonon_coupling_lambda": 0.24, "transport_electron_phonon_coupling": 0.26, "phonon_energy_below_which_half_of_the_transport_coupling_lies_meV": 32, "phonon_energy_below_which_half_of_the_resistivity_at_77K_lies_meV": 23}, "structure": {"cell": {"a": 3.088, "b": 8.873, "c": 6.915}, "sites": [["Nb", "4c", 0, 0.0431, 0.25], ["V", "8f", 0, 0.3434, 0.0568], ["C", "4c", 0, 0.7588, 0.25]], "relaxed_in": "r²SCAN", "starting_structure": "a calculated one from the Alexandria database"}, "ground_state": {"method": "r²SCAN", "program": "dft", "energy_above_hull_meV_per_atom": 27, "magnetic_order": "none"}, "notes_on_the_results": {"notes": ["In μΩ cm, the resistivity is 1207 times the transport coupling, λ_tr, over the square of the plasma energy in eV, times 0.86 for how fully 300 K excites the phonons, and times 0.98 for the rest: the current favours the states that scatter least, and the bands change within kT of the Fermi level. The rise with temperature and the value at 77 K are by Ziman's formula, which at 77 K lay 10 to 80% above the full Boltzmann equation in our tests.", "The wire is a square one along a, the best of three directions at right angles, whose walls scatter every electron diffusely. Wires in other directions may differ: in our two tests on cubic metals, they gave up to 7% more in NiAl, and about twice as much in ReO₃.", "The mean free path isn't scaled to the converged plasma energy, and its convergence with the mesh for the Fermi surface wasn't checked. With an eighth of the points on the mesh for the Fermi surface, the resistivity comes out within 1%, and the wire's differs by under 1%. The full mesh's density of states is within 3% of the converged one. The phonons' own mesh wasn't refined. At q = (0, 0, 0.5), q = (0, 1, 0.5) and q = (0.5, 0.5, 0) in the reciprocal axes of the cell that is given, where a distortion would double the primitive cell, the phonons are merely interpolated, so an instability there could be missed."]}, "run_times": {"this_property": ["r²SCAN single point, 2 runs (8 atoms): 4 s (96 k-points) and 12 s (960 k-points) on 4 vCPUs.", "r²SCAN relaxation (8 atoms, 432 k-points, 4 steps): 9 s on 4 vCPUs (Intel Xeon 6975P-C).", "r²SCAN DFPT electron–phonon coupling with its ground state, Boltzmann resistivity and Eliashberg equations (8 atoms, 324 k-points, 12-point q-mesh, 6,144-point fine k- and q-mesh): 82 min on 60 vCPUs (Intel Xeon).", "Together these used 82 vCPU-hours."]}}